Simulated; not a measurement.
{"formula": "DyAu2Al2", "space_group": "P4/nmm", "property": "optical response and colour of a metal", "method": {"name": "r²SCAN", "program": "our DFT code", "known_error": "In our tests on 21 metals, its reflectance near 633 nm missed the measured one by 4 percentage points in the median, but by 19 to 28 in copper, TiN and AuAl₂, and in an earlier test by 38 in VN."}, "notes": ["The spectrum is that of independent particles, without local fields or spin–orbit coupling. The free electrons' damping isn't calculated, but taken as 0.1 eV. The transitions between bands are smeared by 0.1 eV, and their lifetimes, which would smooth peaks and dips, are left out.", "A reflectance is a flat surface's at normal incidence, and the colour is that of its mirror reflection in daylight. They and ε are means over polarisations. The film is free-standing and has that mean ε, and the sunlight is AM1.5G. The sphere is far smaller than the wavelength, and a value for a range is a mean over photon energy. The dip is the lowest clear local minimum from 390 to 750 nm, and its place is only rough.", "r²SCAN puts the filled d bands of Au too high, so any transitions from them begin too low, in a true metal by some tenths of an eV. The 4f electrons of Dy are held in the core, so every transition from or to them is missing.", "The lowest plasmon is taken as the first energy at which ε₁ rises through zero with an ε₂ under 2, or under 5 if that zero is sharp. The strongest peak of energy loss can lie far higher. Over 8 eV ε₁ often grazes zero, so the plasmon can be many eV wide, and another zero could have counted. Its energy hasn't been tested against measurement.", "The remaining notes are on the crystal's structure and ground state.", "Dy is calculated as trivalent, with its 4f electrons held in the core, so their moment and levels are left out. Its PAW file is pslibrary's, regenerated with an added f projector that was set by agreement with VASP.", "The ground state's values with spin–orbit coupling are our DFT code's without it, plus the changes that VASP finds in r²SCAN, since our DFT code can't add it with our PAW files that hold 4f electrons in the core."], "values": {"unscreened_plasma_energy_of_free_electrons_eV": 5.6, "least_unscreened_plasma_energy_over_polarisations_eV": 4.76, "polarisation_of_plasmon_and_onset": "across c", "lowest_plasmon_eV": 12.36, "interband_onset_eV": null, "reflectance_percent": {"450 nm": 47, "550 nm": 47, "633 nm": 58, "650 nm": 60}, "permittivity_at_633_nm": {"ε1": -6.1, "ε2": 11}, "dip_in_reflectance": {"wavelength_nm": 410, "reflectance_percent": 38}, "interband_ε2": {"0.5 eV": 53, "0.75 eV": 30, "1 eV": 26, "1.25 eV": 23, "1.5 eV": 19, "2 eV": 11, "3 eV": 8.8, "5 eV": 7.6}, "plasmonic_quality_−ε1/ε2_at_633_nm": 0.54, "colour_CIELAB": {"L*": 76, "a*": 8, "b*": 4, "C*": 9}, "sunlight_absorbed_by_an_opaque_piece_percent": 37, "daylight_through_a_10_nm_film_percent": 39, "width_of_hyperbolic_range_eV": 0.0, "absorption_of_a_small_sphere_in_water_um2_per_um3": {"400 to 700 nm": 24, "700 to 1350 nm": 5.4}, "mean_interband_ε2_from_800_to_2500_nm": 28}, "structure": {"origin_choice": 2, "cell": {"a": 4.301, "c": 10.471}, "sites": [["Dy", "2c", 0.25, 0.25, 0.249], ["Au", "2a", 0.75, 0.25, 0], ["Au", "2c", 0.25, 0.25, 0.6338], ["Al", "2b", 0.75, 0.25, 0.5], ["Al", "2c", 0.25, 0.25, 0.8678]], "relaxed_in": "r²SCAN", "starting_structure": "a calculated one from the Open Quantum Materials Database"}, "ground_state": {"method": "r²SCAN", "program": "our DFT code", "energy_above_hull_meV_per_atom": 0, "magnetic_order_without_4f_moments": "none"}, "notes_on_the_results": {"notes": ["The free electrons' plasma energy is 5.60 eV (6.0 across c and 4.8 along c). The plasmon is given for light polarised across c, where the crystal conducts best. That polarisation's ε₁ first rises through zero at 2.95 eV, but with an ε₂ of 7.8 that is too damped to count as a plasmon. The lowest zero that is sharp, or has little loss, is the plasmon at 12.36 eV.", "Up to 8 eV, the mean ε₂ of the transitions between bands has a local peak of 11 at 3.7 eV. For light polarised across c, the ε₂ of the transitions between bands is already over 1 at 0.3 eV, the lowest energy that is looked at, so no onset is given. A clear window, in which it stays under 1 just above the plasmon, is looked for only where the plasmon lies under 5 eV.", "At 633 nm, depending on the polarisation, it reflects 55% across c and 65% along c, a contrast of 10 points.", "Between 0.5 and 5 eV, a small sphere of it in water absorbs with its most prominent peak at 2.86 eV, where its cross-section for each volume is 33 μm² per μm³ and ε is −1.5 + 7.8i for the polarisation that absorbs most. By 5 eV that cross-section has risen further, to 70. The sphere's plasmon needs ε₁ near −3.5 and a small ε₂.", "From 2.39 eV to 2.94 eV, ε₁ is negative for one polarisation and positive for another, and that is the widest of several such stretches. But to count as hyperbolic it has to be larger in size than ε₂ in both, and no such range is 0.05 eV wide. Within that stretch it comes nearest at 2.56 eV, where ε is −2.8 + 14i across c and 2.0 + 9.9i along c."]}, "run_times": {"this_property": ["Our DFT code, r²SCAN single point with independent-particle optics (10 atoms, 294 k-points, 67 empty bands): 15 min on 4 vCPUs (AMD EPYC)."]}}